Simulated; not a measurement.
{"material": "amorphous SiO₂/largely crystalline HfO₂ with an oxide layer of 75% Dy and 25% Y", "family": "dipole layers between amorphous silica and largely crystalline hafnia", "design": {"dopant": "Y", "codopant": "Dy", "share": 75}, "added_cations_1e14_per_cm2": {"Dy": 5.44, "Y": 1.81}, "method": "Learned potentials made this structure. NEP89 quenched the two films, and PET-MAD relaxed them, and then, with every mass set to 25 u, melted the middle of the stack at 5000 K, held it at 3200 K for 4.5 ps, cooled it to 1400 K in 9 ps and then to 100 K, and relaxed it. r²SCAN in our DFT code at 500 eV (PAW, Γ point, dipole correction) then relaxed it for up to 12 steps, towards 0.12 eV/Å. Atoms tagged 0 stayed where the potentials put them, and those tagged 2 moved as one body. The undoped stacks' and crystalline oxides' values were calculated beforehand in our DFT code, with the same PAW files. A threshold shift is the vacuum step of a blank, which is the same stack with a layer of HfO₂, less this stack's. The learned potential is poor for open 4f shells, so it melted Y in place of Dy, and only the DFT relaxation tells the two apart. There Dy is trivalent, with its 4f electrons held in the core, so their levels are left out of the gap.", "check_against_measurements": "This method missed its check: for six elements, differences between mean shifts were 0.32 V off, where 0.25 was allowed and predicting no change gives 0.44. That supports a large change's direction, and not its size. The other quantities are unchecked. Measured with Dy alone, in other stacks: about −0.25 V from a 1 nm cap, of which an unknown share reached the interface (Van Elshocht et al., Journal of Vacuum Science and Technology B 27, 209, 2009). Measured with Y alone, in other stacks: −0.14 V for 0.1 nm of its oxide, and −0.22 V for 0.7 nm (Zheng et al., IEEE Transactions on Electron Devices, 2022).", "limits": "There is no silicon channel, gate metal or fixed charge, and the layer was put at the interface by hand. The potentials have no explicit long-range electrostatics. PET-MAD's energies favour large dipoles more than r²SCAN's do, so it probably exaggerates differences between layers. The slab's free faces can set its gap. The melt's height is fixed by an assumed volume for each oxide, which the added thickness mostly repeats.", "note": "This is one small glass. Its step scatters from glass to glass by 0.6 to 1.2 V, depending on the layer, so only the mean of many is a prediction. A state's shares are as our DFT code divides it among the atoms, and another division would give other shares.", "caution": "Some of these results are doubtful; see the notes after them.", "zero_of_the_shifts": "The blank only adds HfO₂ to HfO₂, which should shift nothing, yet its vacuum step lies 0.26 ± 0.05 V from that of the stack with no layer, for an unknown cause. So the zero of these shifts is unsure by about that much, and those from the blank were mostly more negative than the measured ones.", "threshold_shift_of_all_cells_V": {"mean": -0.321, "standard_error": 0.068, "cells": 128, "mean_from_the_stack_with_no_layer": -0.056}, "r2SCAN": {"vacuum_step_hafnia_less_silica_eV": -1.91, "slab_gap_eV": 3.021, "highest_filled_state_shares": {"O": 0.93, "Si": 0.01, "Hf": 0.01, "Y": 0.03, "Dy": 0.03}, "lowest_empty_state_shares": {"O": 0.39, "Si": 0.0, "Hf": 0.61, "Y": 0.0, "Dy": 0.0}, "threshold_shift_V": 1.026, "largest_force_left_eV_per_angstrom": 0.12, "dopants": {"Dy": {"effective_coordination_number": 5.19, "oxygen_bond_angstrom": 2.261, "share_of_its_oxygens_on_Si": 0.23, "share_of_its_oxygens_on_Hf": 0.65}, "Y": {"effective_coordination_number": 4.86, "oxygen_bond_angstrom": 2.216, "share_of_its_oxygens_on_Si": 0.2, "share_of_its_oxygens_on_Hf": 0.6}}, "Si_O_Si_bridges": 46, "oxygens_on_one_Si": 4, "O_O_bonds": 0}, "structure_from_the_learned_potentials": {"cell_angstrom": [10.5, 10.5, 29.0], "elements": "O Si O O O O Si O O O Si O O Si O O Si Si Si O O Si O O O Si Si O Si O O O Si O O Si Si O O Si O Si O Si O O O O Si Si O O Si O O Si O O Si O O O O O O O Si O O O Si O O O Hf O O O O O Hf O O Hf O O Hf O O O Hf O O O Hf O O O Hf O Hf O O O O O O O O O O O Hf O O Hf Hf Hf O O Hf O O Hf Hf Hf Hf Hf Hf Hf O O O Hf Hf Hf O O O O O O Hf O O Y Dy O Dy O Dy O O O O Dy Dy O O O Dy O O Y", "tags": "01001000101100110111010010110011010010011000100000010010000101110110111111221222111211221221211221211122211212222211212222212122211111112111121211111111111111111111", "positions_angstrom": [[7.891, 5.193, 6.276], [9.244, 1.954, 10.586], [6.822, 0.282, 8.006], [1.609, 0.13, 7.957], [4.139, 2.516, 9.77], [0.536, 1.276, 5.835], [8.693, 3.921, 6.941], [8.406, 7.182, 7.978], [3.13, 7.936, 12.944], [0.491, 7.145, 7.87], [8.832, 4.713, 10.032], [7.851, 1.825, 9.772], [2.058, 3.404, 5.326], [9.74, 7.282, 8.916], [9.636, 6.11, 10.034], [6.995, 8.778, 9.872], [4.563, 2.6, 8.215], [2.32, 7.266, 11.734], [3.326, 4.588, 11.327], [7.311, 4.906, 10.531], [5.439, 8.671, 7.71], [10.187, 8.659, 11.418], [3.94, 5.146, 5.188], [1.858, 6.798, 5.597], [3.017, 4.943, 9.762], [4.308, 0.776, 5.886], [5.995, 5.752, 10.84], [1.978, 1.311, 10.173], [6.03, 9.64, 8.86], [7.02, 7.79, 5.803], [6.058, 9.526, 12.241], [3.906, 0.716, 11.911], [7.302, 1.797, 8.272], [9.969, 8.631, 9.78], [4.41, 7.724, 5.442], [0.564, 7.515, 6.274], [7.089, 8.451, 11.465], [9.622, 7.086, 5.646], [4.414, 2.258, 5.138], [3.24, 1.85, 10.949], [8.621, 8.483, 11.984], [1.221, 1.483, 8.759], [6.127, 2.892, 8.313], [3.434, 6.524, 5.924], [4.896, 4.866, 11.652], [3.928, 3.719, 7.26], [5.436, 10.142, 5.529], [4.317, 1.161, 7.478], [8.194, 6.815, 6.397], [3.628, 3.622, 5.672], [8.135, 2.38, 6.988], [2.468, 5.637, 12.247], [0.884, 2.815, 6.256], [3.536, 6.479, 7.534], [10.214, 1.51, 9.324], [1.424, 10.497, 6.335], [8.848, 4.271, 8.501], [2.868, 0.084, 5.598], [5.616, 8.594, 6.093], [9.547, 3.556, 10.886], [0.703, 9.109, 6.016], [6.423, 7.01, 11.767], [2.854, 3.143, 11.864], [5.165, 10.475, 9.936], [10.112, 3.799, 6.167], [6.327, 1.625, 12.022], [3.658, 6.331, 9.15], [1.507, 2.741, 7.772], [5.256, 6.273, 9.482], [0.452, 9.848, 12.101], [5.48, 0.417, 11.491], [2.972, 7.414, 10.208], [3.285, 6.035, 20.292], [9.416, 5.421, 16.208], [10.068, 0.718, 22.333], [8.32, 10.101, 22.046], [4.646, 5.084, 15.419], [6.568, 9.779, 23.858], [8.319, 7.378, 21.854], [8.315, 2.128, 21.846], [5.306, 3.365, 16.553], [1.158, 10.244, 18.68], [3.181, 1.182, 20.178], [4.817, 8.632, 23.435], [9.107, 6.164, 19.053], [2.33, 0.404, 14.448], [1.316, 8.634, 23.439], [1.316, 4.855, 22.049], [0.507, 1.298, 16.54], [4.817, 10.102, 22.043], [8.316, 3.379, 23.433], [6.481, 0.738, 20.225], [8.318, 4.853, 22.046], [8.319, 0.492, 17.931], [1.229, 8.679, 20.029], [3.068, 2.087, 23.802], [3.072, 7.338, 23.811], [3.255, 8.777, 19.494], [6.567, 5.967, 22.337], [1.399, 3.24, 18.682], [2.494, 1.092, 16.222], [3.573, 7.737, 15.543], [4.815, 4.854, 22.047], [6.564, 7.339, 23.806], [6.566, 2.087, 23.8], [3.591, 10.013, 16.862], [9.786, 8.787, 20.193], [4.813, 7.379, 21.851], [6.306, 8.453, 18.746], [4.815, 2.128, 21.846], [10.063, 2.086, 23.805], [1.316, 10.103, 22.046], [3.066, 0.718, 22.331], [1.314, 7.381, 21.856], [5.698, 0.605, 14.958], [8.162, 1.685, 19.59], [8.318, 8.631, 23.437], [7.553, 4.769, 19.04], [3.066, 9.78, 23.859], [1.313, 2.13, 21.849], [4.816, 3.379, 23.432], [10.069, 9.778, 23.862], [10.064, 7.336, 23.814], [1.306, 1.605, 19.622], [10.066, 5.969, 22.34], [10.283, 6.789, 17.217], [1.315, 3.381, 23.434], [6.569, 0.716, 22.331], [3.066, 5.969, 22.339], [9.854, 10.105, 16.879], [9.972, 1.104, 20.274], [4.088, 6.814, 17.921], [6.626, 6.292, 20.177], [8.162, 7.889, 19.523], [4.711, 7.464, 19.739], [4.974, 2.191, 19.652], [6.566, 4.527, 23.86], [4.371, 3.76, 18.536], [9.472, 2.464, 14.317], [6.557, 4.967, 17.411], [6.057, 8.588, 15.516], [10.066, 4.526, 23.862], [2.649, 8.251, 17.254], [3.065, 4.527, 23.862], [9.167, 1.222, 11.99], [0.15, 0.736, 13.673], [6.292, 10.242, 16.899], [3.451, 2.758, 16.049], [2.607, 5.032, 18.463], [8.802, 3.261, 18.501], [7.463, 1.509, 13.877], [0.75, 8.562, 16.448], [1.7, 6.009, 16.541], [6.704, 3.271, 20.021], [7.05, 2.93, 15.627], [2.852, 5.973, 14.634], [4.341, 9.483, 14.26], [9.053, 10.361, 15.126], [0.711, 7.397, 11.735], [5.561, 1.641, 17.81], [9.177, 3.288, 16.201], [1.24, 7.193, 18.732], [8.891, 8.297, 17.597], [5.661, 6.748, 16.372]]}, "structure_after_r2SCAN": {"cell_angstrom": [10.5, 10.5, 29.0], "elements": "O Si O O O O Si O O O Si O O Si O O Si Si Si O O Si O O O Si Si O Si O O O Si O O Si Si O O Si O Si O Si O O O O Si Si O O Si O O Si O O Si O O O O O O O Si O O O Si O O O Hf O O O O O Hf O O Hf O O Hf O O O Hf O O O Hf O O O Hf O Hf O O O O O O O O O O O Hf O O Hf Hf Hf O O Hf O O Hf Hf Hf Hf Hf Hf Hf O O O Hf Hf Hf O O O O O O Hf O O Y Dy O Dy O Dy O O O O Dy Dy O O O Dy O O Y", "tags": "01001000101100110111010010110011010010011000100000010010000101110110111111221222111211221221211221211122211212222211212222212122211111112111121211111111111111111111", "positions_angstrom": [[7.891, 5.193, 6.276], [9.24, 1.982, 10.53], [6.822, 0.282, 8.006], [1.609, 0.13, 7.957], [4.129, 2.532, 9.762], [0.536, 1.276, 5.835], [8.693, 3.921, 6.941], [8.406, 7.182, 7.978], [3.142, 8.132, 12.748], [0.491, 7.145, 7.87], [8.842, 4.742, 10.024], [7.851, 1.848, 9.748], [2.058, 3.404, 5.326], [9.74, 7.282, 8.916], [9.679, 6.115, 10.033], [7.005, 8.811, 9.875], [4.563, 2.6, 8.215], [2.314, 7.413, 11.591], [3.354, 4.679, 11.319], [7.337, 4.993, 10.559], [5.439, 8.671, 7.71], [10.173, 8.781, 11.383], [3.94, 5.146, 5.188], [1.858, 6.798, 5.597], [3.075, 4.982, 9.746], [4.308, 0.776, 5.886], [6.017, 5.845, 10.865], [1.951, 1.386, 10.2], [6.03, 9.64, 8.86], [7.02, 7.79, 5.803], [6.101, 9.688, 12.188], [3.928, 0.775, 11.883], [7.302, 1.797, 8.272], [9.93, 8.663, 9.749], [4.41, 7.724, 5.442], [0.564, 7.515, 6.274], [7.097, 8.548, 11.477], [9.622, 7.086, 5.646], [4.414, 2.258, 5.138], [3.226, 1.928, 10.958], [8.628, 8.563, 11.982], [1.221, 1.483, 8.759], [6.127, 2.892, 8.313], [3.434, 6.524, 5.924], [4.922, 4.942, 11.668], [3.928, 3.719, 7.26], [5.436, 10.142, 5.529], [4.317, 1.161, 7.478], [8.194, 6.815, 6.397], [3.628, 3.622, 5.672], [8.135, 2.38, 6.988], [2.48, 5.791, 12.14], [0.884, 2.815, 6.256], [3.536, 6.479, 7.534], [10.206, 1.492, 9.3], [1.424, 10.497, 6.335], [8.848, 4.271, 8.501], [2.868, 0.084, 5.598], [5.616, 8.594, 6.093], [9.562, 3.568, 10.851], [0.703, 9.109, 6.016], [6.422, 7.108, 11.807], [2.871, 3.237, 11.857], [5.11, 10.469, 9.885], [10.112, 3.799, 6.167], [6.27, 1.807, 11.795], [3.682, 6.375, 9.127], [1.507, 2.741, 7.772], [5.273, 6.362, 9.51], [0.412, 10.002, 12.039], [5.494, 0.52, 11.378], [2.927, 7.501, 10.065], [3.299, 6.653, 19.956], [9.461, 5.933, 15.899], [10.086, 1.366, 21.979], [8.338, 10.75, 21.692], [4.645, 5.522, 15.085], [6.586, 10.428, 23.503], [8.337, 8.026, 21.5], [8.334, 2.776, 21.492], [5.302, 3.827, 16.19], [1.161, 10.896, 18.326], [3.194, 1.792, 19.835], [4.835, 9.28, 23.081], [9.132, 6.74, 18.738], [2.318, 0.857, 14.151], [1.335, 9.282, 23.084], [1.335, 5.503, 21.694], [0.472, 1.791, 16.108], [4.835, 10.751, 21.689], [8.335, 4.027, 23.078], [6.5, 1.36, 19.898], [8.336, 5.501, 21.692], [8.35, 1.033, 17.698], [1.245, 9.297, 19.675], [3.087, 2.735, 23.448], [3.09, 7.986, 23.457], [3.255, 9.358, 19.077], [6.586, 6.615, 21.983], [1.401, 3.833, 18.304], [2.476, 1.574, 15.903], [3.594, 8.167, 15.25], [4.833, 5.503, 21.693], [6.582, 7.987, 23.451], [6.585, 2.735, 23.446], [3.59, 10.48, 16.452], [9.804, 9.42, 19.806], [4.832, 8.027, 21.497], [6.331, 9.125, 18.488], [4.833, 2.776, 21.492], [10.082, 2.734, 23.451], [1.335, 10.752, 21.691], [3.085, 1.366, 21.977], [1.332, 8.029, 21.502], [5.655, 1.114, 14.694], [8.181, 2.302, 19.265], [8.337, 9.279, 23.083], [7.573, 5.348, 18.652], [3.084, 10.428, 23.504], [1.332, 2.779, 21.494], [4.834, 4.027, 23.078], [10.087, 10.426, 23.507], [10.083, 7.984, 23.46], [1.322, 2.237, 19.29], [10.085, 6.617, 21.986], [10.271, 7.325, 16.917], [1.334, 4.029, 23.08], [6.587, 1.364, 21.976], [3.084, 6.618, 21.985], [9.846, 10.638, 16.652], [9.998, 1.747, 19.939], [4.169, 7.345, 17.601], [6.645, 6.894, 19.81], [8.167, 8.482, 19.192], [4.747, 8.087, 19.38], [4.993, 2.759, 19.291], [6.585, 5.176, 23.506], [4.374, 4.295, 18.151], [9.497, 2.91, 13.954], [6.573, 5.469, 17.032], [6.06, 9.092, 15.24], [10.085, 5.175, 23.508], [2.663, 8.733, 16.913], [3.083, 5.176, 23.508], [9.056, 1.263, 11.929], [0.1, 1.051, 13.524], [6.4, 10.764, 16.564], [3.433, 3.225, 15.694], [2.654, 5.614, 18.152], [8.819, 3.839, 18.137], [7.46, 1.912, 13.619], [0.743, 9.116, 16.148], [1.716, 6.57, 16.294], [6.706, 3.884, 19.649], [7.081, 3.398, 15.313], [2.83, 6.388, 14.387], [4.29, 9.958, 14.055], [8.873, 10.877, 14.98], [0.71, 7.53, 11.693], [5.558, 2.142, 17.475], [9.193, 3.789, 15.817], [1.236, 7.776, 18.43], [8.85, 8.825, 17.259], [5.673, 7.214, 15.97]]}, "notes_on_the_results": {"known_limit": "Where our DFT code holds a lanthanide's 4f shell in the core, it uses pslibrary's PAW files with an added f projector. That projector was set by agreement with VASP, so a repeat in VASP isn't wholly independent. "}, "run_times": ["melt and quench of 2 cells with the learned potential PET-MAD, 64 runs (164 atoms): 2,912 to 4,964 s each on 4 vCPUs (AMD EPYC, Intel Xeon).", "r²SCAN relaxation in our DFT code, 128 runs (164 atoms): 131 to 1,145 s each on 16 vCPUs (AMD EPYC, Intel Xeon).", "HSE06 single point in our DFT code, 4 runs (164 atoms): 548 to 1,209 s each on 16 vCPUs (AMD EPYC, Intel Xeon)."]}